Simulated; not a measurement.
{"formula": "ZnUSbO6", "space_group": "P-31c", "property": "magnetic ground state among collinear orders", "method": {"name": "r²SCAN+U (U = 1 eV on uranium)", "program": "dft", "known_error": "On oxides and halides of Ce and uranium we have tested it on only two measured magnets, which are too few to give its error."}, "notes": ["The moments are spins alone, and a site's is that within a sphere whose radius is about 0.4 of its atom's shortest bond.", "The values with spin–orbit coupling rest on a further run, with no atom moved and the spins started along c. All the others leave it out. A small change in an actinide's spin doesn't show that the coupling matters little.", "The moments on uranium are the spins alone, without the orbital moment, which opposes the spin and is usually as large or larger. The real moments on uranium, and their order, may be quite different, or they may vanish.", "In our tests on UO₂, CeO₂ and CeF₃, the gap in r²SCAN+U was about 1 to 3 eV too narrow (against the measured gaps in Chen and Kaltsoyannis, J. Phys. Chem. C 126, 11426, 2022; Lukens et al., Chemical Science, 2023; and Itoh et al., Journal of Luminescence, 2009).", "With spin–orbit coupling a gap in r²SCAN+U is usually too narrow, so it needn't be nearer the real one than the gap without."], "caution": "Some of these results are doubtful; see the notes after them.", "structure": {"cell": {"a": 5.191, "c": 9.507}, "sites": [["Zn", "2c", "1/3", "2/3", 0.25], ["U", "2b", 0, 0, 0], ["Sb", "2d", "2/3", "1/3", 0.25], ["O", "12i", 0.0168, 0.3495, 0.6331]], "relaxed_in": "r²SCAN+U (U = 1 eV on uranium)", "starting_structure": "a calculated one from the Alexandria database"}, "values": {"magnetic_order": "antiferromagnetic", "kind_of_order_is_decided_in_this_method": true, "net_moment_μB_per_formula_unit": 0.0, "site_moments_μB": {"U": [0.93, -0.93]}, "with_spin_orbit": {"sizes_of_spin_moments_μB": {"U": 0.87}}, "without_it_on_the_same_k_points": {"sizes_of_spin_moments_μB": {"U": 0.93}}, "list_of_orders": [{"order": "the ground state's order (spins opposed in all of the U–U pairs at 4.75 Å and none at 5.19 Å)", "energy_meV_per_magnetic_atom": -1.5}, {"order": "spins opposed in half of the U–U pairs at 4.75 Å and none at 5.19 Å", "energy_meV_per_magnetic_atom": -0.8}, {"order": "spins opposed in none of the U–U pairs at 4.75 Å and 2/3 at 5.19 Å", "energy_meV_per_magnetic_atom": -0.8}, {"order": "spins opposed in half of the U–U pairs at 4.75 Å and 2/3 at 5.19 Å", "energy_meV_per_magnetic_atom": -0.6}, {"order": "parallel spins", "energy_meV_per_magnetic_atom": 0}]}, "ground_state": {"method": "r²SCAN+U", "program": "dft", "energy_above_hull_meV_per_atom": 13}, "notes_on_the_results": {"notes": ["By their coarse meshes of k-points, the list's energies can be several meV off.", "Spins are opposed in all of the U–U pairs at 4.75 Å and in none at 5.19 Å. The spins form alternating (001) layers, 4.8 Å apart.", "This is the lowest state found from eight collinear starts. The list's distances and energies, per U, are from rougher runs with fewer k-points, on the structure relaxed from parallel spins. With the full k-points, and relaxed only where that promised a gain, this state lies 1.5 meV per U below parallel spins. Relaxing this order promised next to no gain, so its structure is the one to which the parallel start relaxed. The list leaves out further states, from −0.5 up.", "The electrons with a U may settle in several states, and this is the lowest that a search found in this cell."]}}